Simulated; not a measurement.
{"formula": "Gd3(BO3)S3", "space_group": "P-1", "property": "magnetic ordering temperature, exchange couplings and magnons", "method": {"name": "r²SCAN fit to collinear orders' energies, with a classical Monte Carlo", "program": "The DFT code and UppASD 6.0.2", "known_error": "Our tests had too few crystals with such spins to give its error."}, "notes": ["These values belong to the calculated collinear order, which may well not be the real one, and another order would have others.", "The couplings are from the energies of collinear orders, with the relaxed crystal held. 48 runs were made, in cells of up to 80 atoms. The k-meshes have 8 to 30 points.", "The model leaves out anisotropy, which can hold a collinear order against a small gain.", "The Curie–Weiss temperature is much rougher than an ordering temperature, and can have the wrong sign where couplings compete.", "A coupling's neighbours are the number of such pairs that an atom of its first site has, on average.", "With the same couplings, quantum spins S would have mean-field and Curie–Weiss temperatures (S + 1)/S times as large as these classical ones.", "The model leaves out the spins' dipolar energy, which matters where they order at a few kelvin.", "An element's sites are numbered as they come in the structure.", "The remaining notes are on the crystal's structure and ground state.", "The gap in r²SCAN is typically 20 to 30% too narrow, by our tests.", "r²SCAN can choose the wrong magnetic order, or give one to a crystal that really has none."], "caution": "The crystal's structure or ground state is in some doubt; see the notes after the results.", "values": {"neel_temperature_K": null, "mean_field_temperature_K": null, "curie_weiss_temperature_K": -9.4, "model_keeps_the_order": false, "magnon_bandwidth_meV": null, "mean_spins_with_what_they_induce_μB": {"Gd1": 7.0, "Gd2": 7.0, "Gd3": 7.0}, "chief_couplings": [{"pair": "Gd2–Gd3", "distance_Å": 3.74, "neighbours": 1, "spins": "opposed", "J_meV": -0.08}, {"pair": "Gd2–Gd3", "distance_Å": 3.9, "neighbours": 1, "spins": "opposed", "J_meV": -0.06}, {"pair": "Gd2–Gd3", "distance_Å": 4.49, "neighbours": 1, "spins": "parallel", "J_meV": 0.07}, {"pair": "Gd2–Gd3", "distance_Å": 4.57, "neighbours": 1, "spins": "parallel", "J_meV": 0.17}, {"pair": "Gd2–Gd3", "distance_Å": 5.33, "neighbours": 1, "spins": "opposed", "J_meV": -0.34}, {"pair": "Gd2–Gd3", "distance_Å": 5.5, "neighbours": 1, "spins": "opposed", "J_meV": -0.55}, {"pair": "Gd2–Gd3", "distance_Å": 5.59, "neighbours": 1, "spins": "opposed", "J_meV": -0.27}, {"pair": "Gd2–Gd3", "distance_Å": 5.66, "neighbours": 1, "spins": "opposed", "J_meV": -0.45}, {"pair": "Gd1–Gd1", "distance_Å": 3.98, "neighbours": 2, "spins": "parallel", "J_meV": -0.37}, {"pair": "Gd1–Gd1", "distance_Å": 4.03, "neighbours": 1, "spins": "opposed", "J_meV": -0.53}, {"pair": "Gd1–Gd1", "distance_Å": 4.24, "neighbours": 1, "spins": "opposed", "J_meV": -0.45}, {"pair": "Gd1–Gd1", "distance_Å": 4.39, "neighbours": 1, "spins": "opposed", "J_meV": 0.06}, {"pair": "Gd1–Gd1", "distance_Å": 4.54, "neighbours": 1, "spins": "opposed", "J_meV": 0.08}, {"pair": "Gd2–Gd2", "distance_Å": 3.98, "neighbours": 2, "spins": "parallel", "J_meV": -0.24}, {"pair": "Gd2–Gd2", "distance_Å": 4.71, "neighbours": 1, "spins": "opposed", "J_meV": 0.46}, {"pair": "Gd2–Gd2", "distance_Å": 4.93, "neighbours": 1, "spins": "opposed", "J_meV": 0.27}, {"pair": "Gd3–Gd3", "distance_Å": 3.98, "neighbours": 2, "spins": "parallel", "J_meV": -0.11}, {"pair": "Gd3–Gd3", "distance_Å": 4.36, "neighbours": 1, "spins": "opposed", "J_meV": -0.36}, {"pair": "Gd3–Gd3", "distance_Å": 4.38, "neighbours": 1, "spins": "opposed", "J_meV": -0.27}, {"pair": "Gd1–Gd3", "distance_Å": 4.07, "neighbours": 1, "spins": "opposed", "J_meV": -0.15}, {"pair": "Gd1–Gd3", "distance_Å": 5.26, "neighbours": 1, "spins": "parallel", "J_meV": 0.05}, {"pair": "Gd1–Gd2", "distance_Å": 4.13, "neighbours": 1, "spins": "opposed", "J_meV": -0.3}, {"pair": "Gd1–Gd2", "distance_Å": 4.21, "neighbours": 1, "spins": "opposed", "J_meV": -0.15}, {"pair": "Gd1–Gd2", "distance_Å": 4.79, "neighbours": 1, "spins": "parallel", "J_meV": -0.02}, {"pair": "Gd1–Gd2", "distance_Å": 5.85, "neighbours": 1, "spins": "parallel", "J_meV": -0.48}]}, "structure": {"cell": {"a": 3.983, "b": 7.609, "c": 11.186, "alpha": 91.25, "beta": 91.24, "gamma": 90.49}, "sites": [["Gd", "2i", 0.2262, 0.2379, 0.006], ["Gd", "2i", 0.2294, 0.6298, 0.6771], ["Gd", "2i", 0.2639, 0.1397, 0.6477], ["B", "2i", 0.3912, 0.5602, 0.1478], ["O", "2i", 0.2654, 0.6297, 0.0442], ["O", "2i", 0.2776, 0.4014, 0.1882], ["O", "2i", 0.3216, 0.3638, 0.802], ["S", "2i", 0.2367, 0.6264, 0.4176], ["S", "2i", 0.252, 0.9413, 0.8602], ["S", "2i", 0.2533, 0.1158, 0.395]], "relaxed_in": "r²SCAN", "starting_structure": "a measured one from the Crystallography Open Database"}, "ground_state": {"method": "r²SCAN", "program": "dft", "energy_above_hull_meV_per_atom": 0, "magnetic_order": "antiferromagnetic", "kind_of_order_is_decided_in_this_method": false}, "notes_on_the_results": {"notes": ["They are fitted to E = −Σ J e·e over pairs of unit vectors, so a positive J favours parallel spins. There are 26 couplings, out to 5.8 Å, which take in those of longer bonds. Of the couplings, 1 is too small to tell from none, and taken as none. The fit has no separate term for one bond within that reach. The fit misses the energies by 0.02 meV per spin, where those energies span 2.3 meV per spin. One of the orders lies 0.41 meV per spin below the calculated order.", "All of one atom's couplings add up to: Gd1 +0.25, Gd2 +0.73, Gd3 +2.62 meV. In such a sum each counts as positive where it favours this order. In the model, parallel spins lie 1.8 meV per spin above this order, with the structure held.", "Cooled in UppASD, the model ends in another collinear order, 0.41 meV per spin below this order. That gain is 40.6% of the cooled state's energy. In that state the Gd1–Gd1 pairs at 3.98 Å that are parallel in this order have a mean cosine of −1.00, and the Gd1–Gd2 pairs at 5.85 Å that are parallel in this order have a mean cosine of −1.00.", "In a classical Monte Carlo (UppASD) the cooled state orders at 5.2 K, against 8.3 K in mean field. Since that state isn't the collinear order that was calculated, neither of its temperatures is given as a value.", "The remaining notes are on the crystal's structure and ground state.", "The magnetic order is undecided, since the lowest states are too close to rank with confidence.", "The gap depends on the order: in r²SCAN and on the same k-points, another state, with a net moment of 7.0 μB per formula unit, has a gap that is 0.21 eV narrower."]}, "run_times": {"this_property": ["r²SCAN single point, 48 runs (spin-polarised): from 11 s (20 atoms, 30 k-points) to 46 s (80 atoms, 8 k-points) on 16 vCPUs (AMD EPYC), summing to 17 min.", "UppASD, classical Heisenberg Monte Carlo temperature scan with the model's ground state (6 spins and 42 couplings per cell, supercells of some thousands of spins): 52 s on 16 vCPUs (Intel Xeon).", "Together these used 4.8 vCPU-hours."]}}